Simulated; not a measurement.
{"material": "amorphous SiO₂/largely crystalline HfO₂ with an oxide layer of 75% Al and 25% Ge", "family": "dipole layers between amorphous silica and largely crystalline hafnia", "design": {"dopant": "Ge", "codopant": "Al", "share": 75}, "added_cations_1e14_per_cm2": {"Al": 5.44, "Ge": 1.81}, "method": "Learned potentials made this structure. NEP89 quenched the two films, and PET-MAD relaxed them, and then, with every mass set to 25 u, melted the middle of the stack at 5000 K, held it at 3200 K for 4.5 ps, cooled it to 1400 K in 9 ps and then to 100 K, and relaxed it. r²SCAN at 500 eV (PAW, Γ point, dipole correction) then relaxed it for up to 12 steps, towards 0.12 eV/Å. Atoms tagged 0 stayed where the potentials put them, and those tagged 2 moved as one body. The undoped stacks' and crystalline oxides' values were calculated beforehand in the DFT code, with the same PAW files. A threshold shift is the vacuum step of a blank, which is the same stack with a layer of HfO₂, less this stack's.", "check_against_measurements": "This method missed its check: for six elements, differences between mean shifts were 0.32 V off, where 0.25 was allowed and predicting no change gives 0.44. That supports a large change's direction, and not its size. The other quantities are unchecked. Measured with Al alone, in other stacks: +40 mV for each 10¹⁴/cm² (Suarez-Segovia et al., IEEE Electron Device Letters), and +0.12 V for 0.56 nm of its oxide (Zheng et al., IEEE Transactions on Electron Devices, 2022). No measured shift was compared for Ge.", "limits": "There is no silicon channel, gate metal or fixed charge, and the layer was put at the interface by hand. The potentials have no explicit long-range electrostatics. PET-MAD's energies favour large dipoles more than r²SCAN's do, so it probably exaggerates differences between layers. The slab's free faces can set its gap. The melt's height is fixed by an assumed volume for each oxide, which the added thickness mostly repeats.", "note": "This is one small glass. Its step scatters from glass to glass by 0.6 to 1.2 V, depending on the layer, so only the mean of many is a prediction. A state's shares are as the DFT code divides it among the atoms, and another division would give other shares.", "zero_of_the_shifts": "The blank only adds HfO₂ to HfO₂, which should shift nothing, yet its vacuum step lies 0.26 ± 0.05 V from that of the stack with no layer, for an unknown cause. So the zero of these shifts is unsure by about that much, and those from the blank were mostly more negative than the measured ones.", "threshold_shift_of_all_cells_V": {"mean": 0.224, "standard_error": 0.083, "cells": 125, "mean_from_the_stack_with_no_layer": 0.476}, "r2SCAN": {"vacuum_step_hafnia_less_silica_eV": -1.6, "slab_gap_eV": 4.367, "highest_filled_state_shares": {"O": 0.95, "Si": 0.0, "Hf": 0.02, "Al": 0.02, "Ge": 0.01}, "lowest_empty_state_shares": {"O": 0.4, "Si": 0.0, "Hf": 0.6, "Al": 0.0, "Ge": 0.0}, "threshold_shift_V": -0.04, "largest_force_left_eV_per_angstrom": 0.076, "dopants": {"Al": {"effective_coordination_number": 4.01, "oxygen_bond_angstrom": 1.773, "share_of_its_oxygens_on_Si": 0.2, "share_of_its_oxygens_on_Hf": 0.8}, "Ge": {"effective_coordination_number": 3.96, "oxygen_bond_angstrom": 1.764, "share_of_its_oxygens_on_Si": 0.38, "share_of_its_oxygens_on_Hf": 0.62}}, "Si_O_Si_bridges": 44, "oxygens_on_one_Si": 8, "O_O_bonds": 0}, "HSE06_on_that_structure": {"vacuum_step_hafnia_less_silica_eV": -1.725, "slab_gap_eV": 5.436}, "structure_from_the_learned_potentials": {"cell_angstrom": [10.5, 10.5, 29.0], "elements": "O O Si O Si O Si O O O O Si O Si O O Si O O O O O O Si O O O O Si O O O Si Si Si O O Si O O Si O Si O O Si Si O O Si O Si Si O Si Si O O O O O O O O O O O Si O O Si Si O O Hf Hf O O O Hf Hf O O O O Hf Hf O Hf O Hf Hf O O O O O O O Hf Hf O O O O O O O O O Hf Hf O O O Hf Hf O O Hf O Hf O O O O Hf O Hf Hf O Hf Hf O O O O O Hf O Hf O O O Al O O O Al O O O O Ge O O Al O Al Al O Ge O O Al", "tags": "000011001110110101010000001100001000010110110011101011110100011001001010111221221112122122212111212211112111122112121222212221112221122212121221111111111111111111111", "positions_angstrom": [[2.664, 7.051, 7.642], [5.564, 3.476, 8.113], [6.219, 0.589, 7.143], [2.446, 10.055, 9.053], [4.197, 4.108, 11.868], [4.976, 0.387, 12.869], [6.163, 3.412, 6.612], [1.375, 8.033, 5.609], [7.302, 10.029, 13.226], [6.653, 6.666, 10.26], [9.169, 8.985, 11.93], [8.824, 4.387, 7.43], [4.864, 5.615, 12.01], [5.112, 1.738, 13.785], [7.292, 1.156, 8.255], [10.347, 6.971, 12.673], [5.41, 6.345, 6.119], [4.085, 7.106, 10.003], [6.736, 7.254, 5.81], [9.812, 0.071, 9.491], [0.376, 8.959, 7.86], [8.032, 5.595, 8.11], [9.531, 3.603, 8.671], [0.558, 3.048, 8.693], [3.46, 4.846, 8.691], [6.916, 9.828, 6.408], [4.601, 3.107, 13.075], [7.506, 0.021, 10.66], [0.179, 8.973, 6.262], [4.008, 6.889, 5.425], [3.392, 2.081, 8.713], [5.607, 4.732, 5.795], [9.736, 7.056, 14.222], [7.649, 8.38, 6.6], [3.836, 6.4, 8.569], [9.908, 4.815, 6.29], [5.872, 1.86, 6.146], [8.372, 10.344, 12.034], [5.21, 6.528, 7.718], [0.755, 8.57, 10.48], [9.884, 2.397, 11.309], [7.77, 8.082, 8.211], [5.283, 6.941, 11.118], [9.22, 6.944, 10.175], [9.162, 8.438, 5.963], [3.307, 0.58, 8.091], [7.899, 6.805, 9.219], [6.711, 2.154, 14.06], [9.482, 1.065, 12.248], [0.934, 4.253, 6.184], [2.572, 4.081, 11.731], [4.21, 3.451, 8.977], [8.312, 0.876, 9.53], [6.953, 8.633, 16.925], [0.751, 9.661, 9.253], [5.725, 9.451, 13.174], [0.987, 2.714, 5.563], [4.739, 3.453, 10.498], [1.383, 4.032, 7.714], [1.86, 5.415, 5.551], [4.829, 0.07, 7.839], [0.692, 2.569, 10.255], [8.573, 2.286, 10.335], [2.594, 0.757, 6.636], [7.766, 3.491, 6.631], [1.948, 5.062, 14.068], [0.278, 0.039, 5.755], [2.464, 6.873, 6.022], [5.461, 8.29, 12.027], [0.528, 1.597, 7.944], [10.033, 7.816, 11.294], [1.073, 1.298, 6.414], [5.468, 4.748, 18.214], [9.784, 4.785, 17.676], [8.891, 5.362, 19.44], [2.503, 8.712, 23.154], [1.033, 8.714, 21.761], [2.365, 0.079, 19.644], [9.004, 8.723, 21.554], [2.505, 1.71, 23.154], [8.877, 8.541, 19.386], [10.146, 0.03, 19.876], [4.827, 6.484, 16.104], [1.358, 10.463, 23.575], [7.321, 1.84, 18.246], [2.504, 5.208, 23.152], [10.421, 3.461, 22.039], [2.484, 3.465, 19.662], [7.758, 5.213, 23.138], [3.802, 6.96, 23.524], [5.167, 6.962, 22.048], [3.581, 1.72, 19.476], [3.801, 10.461, 23.529], [7.721, 3.714, 19.651], [1.242, 10.446, 16.145], [4.208, 3.988, 16.035], [9.004, 1.712, 21.556], [4.603, 9.184, 17.541], [1.036, 5.21, 21.756], [5.165, 10.462, 22.051], [3.828, 5.076, 19.38], [7.223, 0.409, 16.158], [4.914, 10.475, 19.785], [2.416, 5.274, 17.894], [3.75, 8.716, 21.568], [7.76, 6.934, 19.12], [10.197, 6.963, 19.945], [4.984, 3.285, 20.014], [10.324, 1.792, 17.853], [6.28, 8.713, 21.755], [5.168, 3.461, 22.048], [0.526, 1.767, 15.463], [10.251, 3.438, 19.887], [6.282, 1.71, 21.762], [7.272, 4.61, 16.24], [10.423, 6.962, 22.037], [3.556, 8.864, 19.243], [9.055, 6.965, 23.506], [6.612, 10.46, 23.573], [7.757, 8.713, 23.14], [9.008, 5.214, 21.553], [8.564, 9.178, 15.785], [1.357, 3.462, 23.575], [9.053, 10.465, 23.517], [3.754, 1.709, 21.568], [4.966, 1.888, 17.878], [0.907, 0.019, 18.243], [1.882, 8.698, 17.99], [7.759, 1.711, 23.144], [10.419, 10.465, 22.041], [3.802, 3.457, 23.524], [6.281, 10.497, 17.997], [8.914, 1.836, 19.443], [6.282, 5.213, 21.754], [6.612, 3.465, 23.569], [1.36, 6.959, 23.57], [4.259, 7.016, 19.734], [9.052, 3.464, 23.51], [1.045, 3.626, 18.173], [3.754, 5.208, 21.568], [2.741, 5.512, 15.805], [1.036, 1.713, 21.759], [6.614, 6.964, 23.568], [9.359, 0.474, 14.919], [6.272, 3.214, 18.738], [10.237, 3.634, 12.323], [4.301, 1.414, 15.138], [1.423, 2.216, 13.806], [5.336, 8.174, 16.186], [8.259, 7.726, 14.441], [9.684, 9.202, 17.592], [9.772, 5.614, 14.904], [5.349, 8.894, 14.614], [1.393, 3.807, 13.009], [7.611, 10.122, 19.386], [2.456, 1.858, 17.637], [8.978, 4.595, 16.048], [10.476, 8.206, 15.21], [1.423, 8.63, 16.173], [5.648, 5.007, 16.475], [9.165, 2.874, 15.478], [7.964, 1.611, 15.114], [1.248, 3.561, 16.17], [2.48, 7.415, 15.641], [3.868, 2.312, 16.519]]}, "structure_after_r2SCAN": {"cell_angstrom": [10.5, 10.5, 29.0], "elements": "O O Si O Si O Si O O O O Si O Si O O Si O O O O O O Si O O O O Si O O O Si Si Si O O Si O O Si O Si O O Si Si O O Si O Si Si O Si Si O O O O O O O O O O O Si O O Si Si O O Hf Hf O O O Hf Hf O O O O Hf Hf O Hf O Hf Hf O O O O O O O Hf Hf O O O O O O O O O Hf Hf O O O Hf Hf O O Hf O Hf O O O O Hf O Hf Hf O Hf Hf O O O O O Hf O Hf O O O Al O O O Al O O O O Ge O O Al O Al Al O Ge O O Al", "tags": "000011001110110101010000001100001000010110110011101011110100011001001010111221221112122122212111212211112111122112121222212221112221122212121221111111111111111111111", "positions_angstrom": [[2.664, 7.051, 7.642], [5.564, 3.476, 8.113], [6.219, 0.589, 7.143], [2.446, 10.055, 9.053], [4.209, 4.112, 11.815], [5.045, 0.389, 12.701], [6.163, 3.412, 6.612], [1.375, 8.033, 5.609], [7.346, 9.981, 13.184], [6.667, 6.635, 10.235], [9.228, 8.961, 11.893], [8.824, 4.387, 7.43], [4.868, 5.615, 11.979], [5.153, 1.72, 13.646], [7.292, 1.156, 8.255], [10.414, 6.918, 12.571], [5.41, 6.345, 6.119], [4.087, 7.114, 9.992], [6.736, 7.254, 5.81], [9.828, 0.07, 9.484], [0.376, 8.959, 7.86], [8.032, 5.595, 8.11], [9.531, 3.603, 8.671], [0.558, 3.048, 8.693], [3.46, 4.846, 8.691], [6.916, 9.828, 6.408], [4.601, 3.107, 13.015], [7.529, -0.022, 10.63], [0.179, 8.973, 6.262], [4.008, 6.889, 5.425], [3.392, 2.081, 8.713], [5.607, 4.732, 5.795], [9.785, 6.986, 14.102], [7.649, 8.38, 6.6], [3.836, 6.4, 8.569], [9.908, 4.815, 6.29], [5.872, 1.86, 6.146], [8.412, 10.306, 11.986], [5.21, 6.528, 7.718], [0.799, 8.554, 10.444], [9.87, 2.39, 11.272], [7.77, 8.082, 8.211], [5.3, 6.928, 11.081], [9.246, 6.935, 10.125], [9.162, 8.438, 5.963], [3.307, 0.58, 8.091], [7.908, 6.8, 9.202], [6.753, 2.128, 13.919], [9.492, 1.053, 12.203], [0.934, 4.253, 6.184], [2.589, 4.071, 11.608], [4.21, 3.451, 8.977], [8.32, 0.859, 9.51], [6.988, 8.585, 16.758], [0.768, 9.663, 9.241], [5.753, 9.451, 13.072], [0.987, 2.714, 5.563], [4.79, 3.451, 10.473], [1.383, 4.032, 7.714], [1.86, 5.415, 5.551], [4.829, 0.07, 7.839], [0.691, 2.548, 10.246], [8.555, 2.274, 10.313], [2.594, 0.757, 6.636], [7.766, 3.491, 6.631], [1.985, 5.04, 13.916], [0.278, 0.039, 5.755], [2.464, 6.873, 6.022], [5.508, 8.288, 11.947], [0.528, 1.597, 7.944], [10.078, 7.794, 11.231], [1.073, 1.298, 6.414], [5.513, 4.706, 18.031], [9.842, 4.722, 17.49], [8.939, 5.312, 19.24], [2.552, 8.66, 22.955], [1.082, 8.663, 21.562], [2.408, 0.032, 19.458], [9.052, 8.671, 21.354], [2.554, 1.658, 22.955], [8.911, 8.479, 19.201], [10.189, -0.021, 19.69], [4.903, 6.434, 15.917], [1.406, 10.412, 23.376], [7.366, 1.774, 18.09], [2.553, 5.156, 22.953], [10.47, 3.41, 21.84], [2.54, 3.407, 19.482], [7.807, 5.162, 22.939], [3.851, 6.909, 23.325], [5.216, 6.911, 21.849], [3.635, 1.666, 19.286], [3.85, 10.41, 23.33], [7.773, 3.67, 19.448], [1.305, 10.378, 15.963], [4.265, 3.937, 15.867], [9.053, 1.661, 21.357], [4.637, 9.123, 17.378], [1.085, 5.159, 21.556], [5.214, 10.41, 21.852], [3.878, 5.027, 19.19], [7.27, 0.364, 15.996], [4.958, 10.423, 19.598], [2.452, 5.229, 17.724], [3.798, 8.664, 21.369], [7.797, 6.872, 18.937], [10.245, 6.908, 19.742], [5.045, 3.226, 19.82], [10.373, 1.728, 17.661], [6.328, 8.662, 21.556], [5.217, 3.41, 21.849], [0.584, 1.702, 15.289], [10.309, 3.39, 19.694], [6.33, 1.659, 21.563], [7.326, 4.52, 16.097], [10.472, 6.911, 21.838], [3.593, 8.813, 19.068], [9.103, 6.914, 23.307], [6.66, 10.409, 23.374], [7.805, 8.662, 22.941], [9.056, 5.163, 21.354], [8.607, 9.123, 15.627], [1.406, 3.411, 23.376], [9.102, 10.414, 23.318], [3.802, 1.658, 21.369], [5.019, 1.854, 17.692], [0.949, -0.045, 18.064], [1.92, 8.635, 17.823], [7.808, 1.66, 22.945], [10.468, 10.414, 21.842], [3.85, 3.406, 23.325], [6.324, 10.438, 17.821], [8.973, 1.789, 19.246], [6.33, 5.162, 21.555], [6.661, 3.414, 23.37], [1.409, 6.908, 23.37], [4.3, 6.963, 19.543], [9.101, 3.412, 23.31], [1.108, 3.576, 17.99], [3.802, 5.157, 21.369], [2.799, 5.452, 15.646], [1.084, 1.662, 21.56], [6.662, 6.913, 23.369], [9.414, 0.404, 14.774], [6.322, 3.165, 18.54], [10.214, 3.651, 12.261], [4.34, 1.355, 14.981], [1.449, 2.177, 13.622], [5.37, 8.127, 16.031], [8.303, 7.647, 14.31], [9.728, 9.153, 17.421], [9.825, 5.538, 14.76], [5.328, 8.91, 14.5], [1.4, 3.788, 12.875], [7.647, 10.046, 19.204], [2.504, 1.816, 17.458], [9.028, 4.51, 15.882], [10.519, 8.13, 15.083], [1.478, 8.57, 16.006], [5.705, 4.954, 16.291], [9.222, 2.804, 15.302], [8.017, 1.547, 14.943], [1.312, 3.503, 15.987], [2.537, 7.352, 15.504], [3.909, 2.267, 16.347]]}, "run_times": ["melt and quench of 2 cells with the learned potential PET-MAD, 64 runs (165 atoms): 2,256 to 6,742 s each on 4 vCPUs (AMD EPYC, Intel Xeon).", "r²SCAN relaxation, 128 runs (165 atoms): 96 to 715 s each on 16 vCPUs (AMD EPYC, Intel Xeon).", "HSE06 single point, 4 runs (165 atoms): 383 to 537 s each on 16 vCPUs (AMD EPYC)."]}